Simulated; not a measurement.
{"formula": "RuAsP", "space_group": "Pmn2_1", "property": "spin–orbit splittings at the band edges", "method": {"name": "r²SCAN with spin–orbit coupling", "program": "dft", "known_error": "In our tests on 11 semiconductors with no atom heavier than tellurium, r²SCAN's split-off energies were typically 5% under the measured ones (in Carrier and Wei, arXiv:cond-mat/0403409), while its gaps are usually too narrow, and its spin splittings have had only one test against measurement (Sakano et al., arXiv:1205.3005)."}, "notes": ["The bands, and so the gap, were made self-consistent with spin–orbit coupling, with no atom moved.", "Coordinates of k are in the reciprocal axes of the conventional cell."], "caution": "The crystal's structure or ground state is in some doubt; see the notes after the results.", "values": {"r²SCAN_gap_without_the_coupling_eV": 0.5, "r²SCAN_gap_with_the_coupling_eV": 0.46, "valence_top_at": "near k = (0.18, 0.5, 0)", "conduction_bottom_at": "near k = (0.24, 0, 0)", "valence_spin_splitting_meV": 50, "conduction_spin_splitting_meV": 37}, "measured": ["Measured on RuPAs (phase not stated): optical gap 0.8 eV (298 K, approximate, sintered powder, diffuse reflectance)."], "structure": {"cell": {"a": 2.946, "b": 6.063, "c": 5.273}, "sites": [["Ru", "2a", 0, 0.236, 0], ["As", "2a", 0, 0.6229, 0.1542], ["P", "2a", 0, 0.8838, 0.8204]], "relaxed_in": "r²SCAN", "starting_structure": "a calculated one from the Open Quantum Materials Database"}, "ground_state": {"method": "r²SCAN", "program": "dft", "energy_above_hull_meV_per_atom": 6, "magnetic_order": "none"}, "notes_on_the_results": {"notes": ["Without the coupling, neither edge is a threefold level that lies clear of the other bands, so no split-off energy is given.", "Spins at the valence edge: the band's two branches lie 50 meV apart, with their spins along [0 1 0]. The edge is a valley away from the k-points at which time reversal makes them meet, so it has no linear coefficient. Of such points the band comes nearest to the edge at the zone-boundary point k = (0.5, 0.5, 0), 131 meV lower, near which its branches part by 2αk, with α of 0.20 eV Å along [1 0 0], 0.10 along [0 0 1], and next to nothing at right angles to both.", "Spins at the conduction edge: the band's two branches lie 37 meV apart, with their spins along [0 1 0]. The edge is a valley away from the k-points at which time reversal makes them meet, so it has no linear coefficient.", "The remaining notes are on the crystal's structure and ground state.", "In r²SCAN, a gap as narrow as this crystal's is often half the real one, or less."]}, "run_times": {"this_property": ["r²SCAN+SOC single point with band energies (6 atoms, 168 k-points, with a search for the band edges over many further k-points): 18 s on 16 vCPUs (AMD EPYC)."]}}